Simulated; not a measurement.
{"formula": "NiS2O6", "space_group": "R3", "property": "Bader charges", "method": {"name": "r²SCAN+U+rVV10 (U = 2.4 eV on Ni), with Bader's analysis of the density", "program": "our DFT code", "known_error": "In our tests on over 100 crystals, our DFT code's and VASP's mean charges of an element differed by 0.01 e in the median, and by about 0.3 e at most, in perchlorates, where our DFT code's match a calculation with all the electrons."}, "notes": ["A Bader charge is not an oxidation state: in a salt it's usually smaller, and in an alloy it also counts how the atoms share the space.", "Our own script averages the atoms' charges, and gives any maximum of the density on a bond between two like atoms of a non-metal or metalloid to those atoms.", "The remaining notes are on the crystal's structure and ground state.", "In our tests on oxides of divalent Mn or Ni, the gap in r²SCAN with a U was mostly too narrow, by up to 1.8 eV.", "r²SCAN+U+rVV10 can choose the wrong magnetic order, or give one to a crystal that really has none."], "structure": {"cell": {"a": 4.888, "c": 16.311}, "sites": [["Ni", "3a", 0, 0, 0], ["S", "3a", 0, 0, 0.27], ["S", "3a", 0, 0, 0.3977], ["O", "9b", 0.0621, 0.705, 0.9171], ["O", "9b", 0.0633, 0.3564, 0.0839]], "relaxed_in": "r²SCAN+U+rVV10 (U = 2.4 eV on Ni)", "starting_structure": "a calculated one from the Alexandria database"}, "values": {"mean_charges_e": {"Ni": 1.43, "S": 3.29, "O": -1.33}, "mean_basin_volumes_Å3": {"Ni": 9.5, "S": 5.2, "O": 15.4}}, "ground_state": {"method": "r²SCAN+U+rVV10", "program": "our DFT code", "energy_above_hull_meV_per_atom": 133, "magnetic_order": "antiferromagnetic"}, "run_times": {"this_property": ["Our DFT code, r²SCAN+U+rVV10 single point with Bader charges (18 atoms, 256 k-points, spin-polarised): 57 s on 16 vCPUs (AMD EPYC)."]}}